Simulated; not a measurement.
{"material": "amorphous B₅₂C₃₈N₁₀ at 2.964 g/cm³", "family": "covalent amorphous films", "design": {"base": "B", "second": "C", "second_percent": 38, "third": "N", "third_percent": 10, "fourth": null, "fourth_percent": 0, "packing": 98}, "nominal_atomic_percent": {"B": 52.0, "C": 38.0, "N": 10.0}, "method": "One cell of this glass, which learned potentials quenched from the melt and DFT then relaxed. One cell's values scatter about the glass's. Springs hindered gas molecules from forming while it was hot, and where there is Si they also hinder any O from bonding to C or H. The density is an input. So fast a quench leaves far more dangling bonds than a real film has, and the composition may really crystallise or unmix. VASP then calculated the cells in r²SCAN+rVV10 at one k-point, without spin. A cell counts as relaxed if no force is over 0.15 eV/Å. A learned potential proposes how the ions follow a strain or a field, and directions in which it slides are pinned. That can leave one cell's modulus a fifth too high. The moduli are Voigt's averages, an upper bound. Neighbours are counted within 0.4 Å of the sum of their covalent radii but not across four-membered rings, and their means are over the atoms other than hydrogen. The mean bond length averages each kind of bond's median, and leaves out bonds to hydrogen. The formation energy is from the elements' crystals and molecules, whose runs had their own cutoff and k-meshes, with no correction. The electrons' responses are plain r²SCAN's. The spectrum is of independent electrons on a finer mesh, with the empty bands raised by HSE06's shift. The index is at 633 nm, from ε∞ in a finite field, with that spectrum's dispersion. A defect's absorption can pull a cell's index below √ε∞.", "check_against_measurements": {"summary": "Against measurements on deposited films, at their measured densities, this method's mean error, and its root-mean-square error in a change, were: Young's modulus 15% high and 31% (9 cases, and 4 with no value); index 31% high and 76% (10 cases, and 7 with no value); dielectric constant κ 4% low and 23% (13 cases, and 1 with no value). Over amorphous materials of all sorts, they were 1% high and 2% for 50 bond lengths, and 1% high and 13% for 53 coordination numbers. The index did no better than predicting no change. No formation energy or thermal conductivity was compared.", "properties": {"Young's modulus": {"bar": "missed, with an error in a change of 31%, against a bar of 22% and 143% for predicting no change", "least_change_taken_as_resolved": "37%"}, "dielectric constant κ": {"bar": "missed, with an error in a change of 23%, against a bar of 15% and 40% for predicting no change", "least_change_taken_as_resolved": "27%"}, "mean bond length": {"bar": "missed, with an error in a change of 2.7% among films, against a bar of 2% and 22% for predicting no change", "least_change_taken_as_resolved": "4%"}, "mean coordination number": {"bar": "missed, with an error in a change of 13% (15% among films), against a bar of 10% and 69% for predicting no change", "least_change_taken_as_resolved": "17%"}}, "failed": {"refractive index": "an error in a change of 76%, against a bar of 3.5% and 18% for predicting no change"}}, "doubts": ["Its gap in r²SCAN is under 0.25 eV on the spectrum's finer mesh, and defect levels often inflate such a cell's ε∞, which here is 12.0."], "atoms_in_the_cell": {"B": 52, "C": 38, "N": 10}, "density_g_per_cm3": 2.964, "mean_coordination": 4.22, "mean_bond_length_angstrom": 1.607, "formation_energy_ev_per_atom": 0.162, "pressure_gpa": 17.96, "electronic_dielectric_constant": 12.015, "hse06_gap_between_levels_at_gamma_ev": 1.166, "failures": ["It gave no elastic constants. The learned potential, which proposes the ions' moves, kept sliding into other minima."], "structure_from_the_learned_potential": {"cubic_cell_side_angstrom": 8.658, "positions_angstrom": {"B": [[3.547, 5.902, 2.908], [1.233, 6.057, 7.295], [8.101, 1.895, 2.348], [4.977, 0.467, 8.045], [1.526, 8.289, 3.168], [1.974, 2.29, 1.279], [1.098, 6.503, 5.054], [2.106, 8.202, 6.325], [0.641, 3.717, 4.184], [6.241, 0.85, 1.805], [5.319, 4.486, 5.685], [5.721, 5.115, 2.886], [3.824, 6.024, 5.529], [6.798, 6.284, 2.157], [4.483, 2.641, 8.37], [2.946, 6.822, 1.593], [6.911, 2.797, 7.121], [6.712, 0.427, 4.013], [6.767, 7.757, 5.921], [5.278, 1.793, 3.921], [6.703, 5.442, 0.647], [5.499, 7.987, 0.784], [4.974, 8.027, 5.732], [4.198, 4.937, 0.033], [6.809, 4.777, 6.048], [6.367, 4.768, 4.379], [7.776, 5.73, 4.908], [0.005, 0.16, 5.925], [1.404, 8.531, 1.05], [8.59, 1.569, 8.521], [6.465, 2.329, 0.781], [5.725, 5.681, 7.031], [8.274, 6.662, 7.456], [2.351, 6.818, 8.222], [4.308, 3.099, 2.207], [8.207, 4.093, 6.812], [0.31, 6.107, 1.738], [6.692, 3.598, 3.089], [8.591, 3.679, 1.437], [8.084, 6.685, 3.223], [2.586, 1.032, 8.039], [0.97, 2.007, 6.297], [8.021, 1.979, 4.294], [3.639, 1.557, 5.835], [3.683, 0.715, 1.598], [3.555, 3.758, 4.233], [6.464, 6.407, 3.806], [4.119, 7.431, 7.905], [2.616, 4.431, 6.293], [2.652, 2.059, 3.579], [1.028, 3.787, 8.135], [1.942, 4.408, 2.454]], "C": [[1.493, 5.303, 5.924], [1.886, 6.816, 3.77], [0.284, 4.608, 5.396], [0.265, 7.55, 1.103], [3.592, 6.327, 0.281], [0.101, 5.093, 8.013], [4.963, 0.016, 2.118], [5.745, 2.512, 2.371], [6.308, 0.744, 0.203], [8.618, 8.069, 2.603], [1.8, 0.855, 4.166], [2.8, 0.293, 5.158], [3.386, 6.767, 4.217], [6.085, 7.76, 4.472], [6.417, 1.498, 6.261], [3.9, 4.496, 5.541], [2.413, 3.487, 7.504], [8.235, 3.217, 3.183], [5.916, 3.234, 8.273], [2.442, 2.115, 6.788], [4.949, 0.018, 3.593], [7.879, 7.584, 0.069], [5.014, 0.848, 6.476], [0.579, 1.264, 4.964], [5.694, 4.74, 8.44], [6.629, 6.987, 0.772], [0.749, 7.499, 6.25], [1.362, 1.234, 0.404], [7.548, 0.331, 8.187], [6.598, 1.754, 4.817], [8.206, 5.035, 0.825], [7.588, 0.519, 2.721], [3.883, 8.153, 4.536], [4.211, 4.508, 2.808], [8.649, 2.664, 7.309], [1.794, 5.94, 2.518], [7.166, 6.344, 6.41], [7.339, 0.354, 6.666]], "N": [[7.962, 2.398, 1.0], [2.744, 8.144, 7.643], [2.05, 3.557, 3.72], [4.625, 6.745, 6.598], [1.446, 3.613, 1.282], [3.934, 2.292, 4.445], [3.168, 2.058, 2.127], [3.552, 3.71, 8.321], [3.926, 1.273, 0.067], [2.592, 8.275, 1.835]]}}, "structure_relaxed_by_dft": {"cubic_cell_side_angstrom": 8.658, "positions_angstrom": {"B": [[3.527, 5.883, 2.905], [1.249, 5.822, 7.491], [8.122, 1.844, 2.298], [4.986, 0.505, 8.018], [1.557, 8.27, 3.168], [1.971, 2.326, 1.251], [1.259, 6.582, 5.165], [2.129, 8.206, 6.312], [0.649, 3.646, 4.265], [6.228, 0.776, 1.74], [5.359, 4.428, 5.734], [5.687, 5.016, 2.93], [3.859, 6.006, 5.521], [6.79, 6.226, 2.113], [4.455, 2.637, 8.366], [2.937, 6.858, 1.589], [6.831, 2.871, 7.056], [6.7, 0.435, 3.941], [6.736, 7.78, 5.908], [5.256, 1.735, 3.818], [6.641, 5.481, 0.572], [5.462, 7.968, 0.712], [4.969, 8.035, 5.744], [4.175, 4.93, 0.062], [6.841, 4.821, 6.063], [6.383, 4.727, 4.41], [7.809, 5.699, 4.892], [8.658, 0.223, 5.883], [1.427, 8.595, 0.993], [8.57, 1.63, 8.508], [6.422, 2.339, 0.786], [5.736, 5.681, 7.024], [8.356, 6.749, 7.397], [2.33, 6.792, 8.235], [4.273, 3.1, 2.182], [8.185, 4.081, 6.876], [0.387, 6.224, 1.751], [6.643, 3.335, 3.361], [8.526, 3.674, 1.577], [8.054, 6.686, 3.321], [2.571, 1.045, 8.036], [0.985, 2.056, 6.28], [8.067, 1.952, 4.247], [3.637, 1.552, 5.813], [3.67, 0.73, 1.569], [3.557, 3.764, 4.228], [6.495, 6.336, 3.787], [4.118, 7.417, 7.925], [2.641, 4.423, 6.308], [2.654, 2.055, 3.55], [1.061, 3.818, 8.255], [1.93, 4.399, 2.451]], "C": [[1.478, 5.313, 5.996], [1.924, 6.847, 3.805], [0.27, 4.55, 5.459], [0.311, 7.583, 0.999], [3.601, 6.31, 0.328], [8.657, 5.113, 8.104], [4.936, 8.646, 2.066], [5.701, 2.496, 2.343], [6.307, 0.746, 0.166], [0.014, 7.995, 2.609], [1.817, 0.85, 4.132], [2.834, 0.301, 5.159], [3.427, 6.763, 4.209], [6.118, 7.743, 4.413], [6.415, 1.556, 6.203], [3.931, 4.473, 5.559], [2.418, 3.497, 7.526], [8.241, 3.185, 3.178], [5.882, 3.224, 8.254], [2.438, 2.127, 6.789], [4.967, 0.002, 3.552], [7.892, 7.624, 0.04], [5.027, 0.875, 6.456], [0.613, 1.307, 4.942], [5.663, 4.732, 8.411], [6.627, 6.997, 0.734], [0.72, 7.598, 6.245], [1.337, 1.283, 0.394], [7.56, 0.379, 8.138], [6.614, 1.811, 4.73], [8.133, 5.08, 0.991], [7.584, 0.437, 2.649], [3.934, 8.144, 4.548], [4.175, 4.495, 2.814], [0.009, 2.682, 7.323], [1.79, 5.947, 2.535], [7.2, 6.386, 6.391], [7.331, 0.395, 6.607]], "N": [[7.921, 2.418, 1.001], [2.72, 8.097, 7.647], [2.035, 3.553, 3.713], [4.624, 6.75, 6.609], [1.395, 3.651, 1.256], [3.95, 2.278, 4.411], [3.145, 2.072, 2.102], [3.533, 3.698, 8.401], [3.912, 1.269, 0.05], [2.574, 8.295, 1.808]]}}, "run_times": ["melt and quenches on learned NEPs in LAMMPS, and an anneal on PET-MAD-S 1.6, 6 runs (100 atoms): 5,242 to 8,051 s each on 4 vCPUs (AMD EPYC).", "r²SCAN+rVV10 relaxation in VASP, 6 runs (100 atoms): 359 to 1,328 s each on 16 vCPUs (AMD EPYC, Intel Xeon).", "r²SCAN response to a field in VASP, 4 runs (100 atoms): 748 to 1,173 s each on 16 vCPUs (AMD EPYC).", "r²SCAN+rVV10 force constants in VASP, 4 runs (100 atoms): 260 to 671 s each on 16 vCPUs (AMD EPYC, Intel Xeon).", "r²SCAN+rVV10 elastic constants in VASP, 5 runs (100 atoms): 469 to 973 s each on 16 vCPUs (AMD EPYC, Intel Xeon).", "HSE06 levels in VASP, 4 runs (100 atoms): 47 to 132 s each on 16 vCPUs (AMD EPYC, Intel Xeon).", "r²SCAN optical spectrum in VASP, 4 runs (100 atoms): 125 to 212 s each on 16 vCPUs (AMD EPYC, Intel Xeon).", "r²SCAN+rVV10 elastic constants in VASP, with no result: 362 s on 16 vCPUs (Intel Xeon)."]}